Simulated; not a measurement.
{"formula": "Ti2Pt9Sb", "space_group": "P4/mmm", "property": "electric field gradients and quadrupole couplings", "method": {"name": "r²SCAN", "program": "dft", "known_error": "These runs use's own PAW data, which differ from the ground state's."}, "notes": ["The gradients are for atoms at rest. Vzz is the tensor's principal value of largest size. A coupling is the size of eQVzz/h, for the isotope's tabulated quadrupole moment Q (Stone, IAEA, INDC(NDS)-0833, 2021). A site's number counts its element's sites in the structure's order.", "Spin–orbit coupling is left out, which can move the gradients at and beside Pt and Sb. In our tests it moved some heavy elements' by next to nothing, and Bi's in Bi₂Se₃ by over half."], "caution": "Some of these results are doubtful; see the notes after them.", "values": {"sites": {"Ti": {"Vzz_1e21_V_per_m2": -0.37, "asymmetry": 0.0, "isotope": "49Ti", "quadrupole_coupling_size_MHz": 2.23, "highest_NQR_line_MHz": 0.479}, "Pt1": {"Vzz_1e21_V_per_m2": -18.1, "asymmetry": 0.0, "Vzz_axis": "along c"}, "Pt2": {"Vzz_1e21_V_per_m2": -8.44, "asymmetry": 0.19, "Vzz_axis": "at right angles to c"}, "Pt3": {"Vzz_1e21_V_per_m2": -9.7, "asymmetry": 0.0, "Vzz_axis": "along c"}, "Pt4": {"Vzz_1e21_V_per_m2": -14.4, "asymmetry": 0.03, "Vzz_axis": "at right angles to c"}, "Sb": {"Vzz_1e21_V_per_m2": 3.77, "asymmetry": 0.0, "isotope": "121Sb", "quadrupole_coupling_size_MHz": 49.5, "highest_NQR_line_MHz": 14.9}}}, "structure": {"cell": {"a": 3.953, "c": 12}, "sites": [["Ti", "2g", 0, 0, 0.337], ["Pt", "1c", 0.5, 0.5, 0], ["Pt", "2e", 0, 0.5, 0.5], ["Pt", "2h", 0.5, 0.5, 0.3386], ["Pt", "4i", 0, 0.5, 0.18], ["Sb", "1a", 0, 0, 0]], "relaxed_in": "r²SCAN", "starting_structure": "a calculated one from the Alexandria database"}, "ground_state": {"method": "r²SCAN", "program": "dft", "energy_above_hull_meV_per_atom": 52, "magnetic_order": "none"}, "notes_on_the_results": {"notes": ["By Löwdin's projections in the DFT code, Pt1's d orbitals hold 9.11 electrons, and dxy + dx²−y² − (dxz + dyz)/2 − dz² is −0.05, with z along the axis of Vzz; Pt3's d orbitals hold 8.97 electrons, and dxy + dx²−y² − (dxz + dyz)/2 − dz² is −0.02, with z along the axis of Vzz; Pt4's d orbitals hold 9.03 electrons, and dxy + dx²−y² − (dxz + dyz)/2 − dz² is −0.01, with z along the axis of Vzz. These counts move charge from anions to cations, so they compare only between sites with like neighbours, and to about 0.03 electron. A positive imbalance makes Vzz more positive, but uneven p orbitals, which aren't counted, often outweigh it.", "The gradient at Pt1, Pt2, Pt3 and Pt4 is what is left of large parts that cancel.", "At Ti and Sb, a coarser mesh of k-points may change the gradient by up to a quarter, or by 0.04 × 10²¹ V/m² where it is small.", "We haven't compared a gradient at Pt1, Pt2, Pt3 and Pt4 with measurement, so the known error doesn't cover it."]}, "run_times": {"this_property": ["r²SCAN single point with electric field gradients (12 atoms, 1,014 k-points): 73 s on 4 vCPUs (Intel Xeon).", "r²SCAN single point with electric field gradients on a coarser k-mesh as a check (12 atoms, 486 k-points): 12 s on 4 vCPUs (AMD EPYC).", "r²SCAN single point (12 atoms, 486 k-points): 48 s on 4 vCPUs (Intel Xeon).", "Together these used 8.9 vCPU-minutes."]}}